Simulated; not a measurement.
{"formula": "MnF2", "space_group": "Pbcn", "property": "lattice thermal conductivity", "of": {"temperature_K": 300}, "method": {"name": "the phonons' Boltzmann equation with three-phonon, four-phonon and isotope scattering but none by spins, and wave-like tunnelling between branches, on forces from r²SCAN+U", "program": "The DFT code, phono3py 4.13 and FourPhonon 1.3, with our own scripts for the force constants", "known_error": "In our test of r²SCAN near 300 K on 44 crystals that are bonded in three dimensions, it lay typically 13% above single crystals' measured values and 50% above polycrystals', and one in ten was off by a factor of 2. None of those was a metal or a magnet, or held hydrogen."}, "notes": ["The conductivity is a mean over directions, for the perfect lattice as it is at 0 K, whether or not that survives to this temperature.", "The force constants were fitted to the forces in 118 randomly displaced supercells, with Born charges found by perturbation theory with PBEsol+U, on the crystal as relaxed in that, with a U of 3.9 eV on Mn.", "The forces are those of the antiferromagnetic state that was calculated, at 0 K. Heat that the spins carry is left out, and so is their scattering of phonons. That scattering would lower the lattice's part, above all where the spins are disordered. In our test at 300 K, MnF₂, MnO and MnTe, and NiO and Fe₂O₃ with a U, came out at 0.7 to 1.4 times their measured conductivities, but Cr₂O₃ at 3.4 times.", "The strongest bonds set the cubic forces' share, which says little of a loosely held atom.", "The carriers' medians are weighted by the heat that each mode carries, and that of the free path needn't be the product of the other two. These medians follow whichever modes still carry the heat, so more scattering can raise them.", "Branches are counted from the lowest at each wavevector.", "The phonons' mesh has 729 wavevectors, and a listed mode's share of the heat is that of all its equivalent wavevectors together. The modes nearest Γ also stand for the longer waves that the mesh misses, so their shares, and those of the lowest frequencies, depend on the mesh.", "Tunnelling between branches is in the conductivity, and is left out of the shares of the heat and of the medians.", "The heat capacity and the diffusivity too are the vibrations' alone.", "Wavevectors q are in the reciprocal axes of the conventional cell.", "The remaining notes are on the crystal's structure and ground state.", "In our tests on five chlorides and bromides, the gap in r²SCAN with a U was up to 1.5 eV too narrow. We have tested no fluoride, whose gap may be several eV too narrow.", "r²SCAN+U can choose the wrong magnetic order, or give one to a crystal that really has none."], "structure": {"cell": {"a": 4.956, "b": 5.817, "c": 5.364}, "sites": [["Mn", "4c", 0, 0.1708, 0.25], ["F", "8d", 0.2285, 0.1059, 0.5789]], "relaxed_in": "r²SCAN+U (U = 1.7 eV on Mn)", "starting_structure": "a calculated one from the Materials Project"}, "values": {"conductivity_W_per_m_K": 4.2, "conductivity_by_axis_W_per_m_K": {"a": 4.0, "b": 3.9, "c": 4.6}, "isotopically_pure_conductivity_W_per_m_K": 4.2, "conductivity_in_100_nm_grains_W_per_m_K": 3.5, "conductivity_by_axis_within_one_100_nm_grain_W_per_m_K": {"a": 3.3, "b": 3.3, "c": 3.9}, "frequency_below_which_heat_is_carried_in_100_nm_grains_cm-1": {"50%": 77, "90%": 235}, "percent_of_heat_by_the_lowest_three_branches_in_100_nm_grains": 58, "lattice_thermal_diffusivity_mm2_per_s": 1.5, "isochoric_heat_capacity_MJ_per_m3_K": 2.82, "heat_carriers": {"median_free_path_nm": 11, "median_speed_km_per_s": 2.3, "median_lifetime_ps": 4.5, "percent_of_heat_capacity_that_carries_half_the_heat": 2.2}, "frequency_below_which_heat_is_carried_cm-1": {"50%": 66, "90%": 217}, "percent_of_heat_by_frequency_cm-1": {"0 to 50": 34, "50 to 100": 34, "100 to 150": 13, "150 to 200": 7, "200 to 250": 6, "250 to 300": 3, "over 300": 4}, "percent_of_heat_by_branch": {"1": 27, "2": 22, "3": 16, "4": 3, "5": 2, "6": 2, "7 to 36": 28}, "modes_that_carry_the_most_heat": [{"branch": 3, "at": "q = (1/9, 0, 0)", "equivalent_wavevectors": 2, "frequency_cm-1": 38, "speed_km_per_s": 5.0, "lifetime_ps": 17, "percent_of_heat": 1.8}, {"branch": 3, "at": "q = (0, 0, 1/9)", "equivalent_wavevectors": 2, "frequency_cm-1": 37, "speed_km_per_s": 5.1, "lifetime_ps": 18, "percent_of_heat": 1.7}, {"branch": 2, "at": "q = (1/9, 1/9, 1/9)", "equivalent_wavevectors": 8, "frequency_cm-1": 34, "speed_km_per_s": 2.8, "lifetime_ps": 18, "percent_of_heat": 1.6}, {"branch": 1, "at": "q = (0, 1/9, 1/9)", "equivalent_wavevectors": 4, "frequency_cm-1": 25, "speed_km_per_s": 2.7, "lifetime_ps": 34, "percent_of_heat": 1.5}, {"branch": 3, "at": "q = (0, 1/9, 0)", "equivalent_wavevectors": 2, "frequency_cm-1": 32, "speed_km_per_s": 4.9, "lifetime_ps": 18, "percent_of_heat": 1.4}, {"branch": 2, "at": "q = (0, 0, 1/9)", "equivalent_wavevectors": 2, "frequency_cm-1": 20, "speed_km_per_s": 2.9, "lifetime_ps": 45, "percent_of_heat": 1.4}, {"branch": 1, "at": "q = (1/9, 0, 0)", "equivalent_wavevectors": 2, "frequency_cm-1": 22, "speed_km_per_s": 2.9, "lifetime_ps": 38, "percent_of_heat": 1.3}, {"branch": 3, "at": "q = (0, 1/9, 1/9)", "equivalent_wavevectors": 4, "frequency_cm-1": 46, "speed_km_per_s": 4.6, "lifetime_ps": 9.7, "percent_of_heat": 1.3}], "heat_capacity_weighted_anharmonic_linewidth_percent_of_frequency": 3.5, "cubic_forces_at_classical_thermal_displacements_percent_of_harmonic": 23, "four_phonon_percent_of_heat_carrying_phonons_scattering": 11, "tunnelling_percent_of_conductivity": 12}, "measured": ["Measured on MnF2 (P42/mnm): thermal conductivity 7.7 W/(m K) (single crystal, along a, 300 K)."], "ground_state": {"method": "r²SCAN+U", "program": "dft", "energy_above_hull_meV_per_atom": 0, "magnetic_order": "antiferromagnetic"}, "notes_on_the_results": {"notes": ["The conductivity would be 11% higher without four-phonon scattering, and unchanged in the relaxation-time approximation.", "Our own correction for the longest sound waves, which phono3py's mesh samples poorly, gives 9% of the conductivity.", "The grains' walls are taken to scatter every phonon. The conductivity in grains includes 0.52 W/(m K) of tunnelling, which was calculated again with the walls' scattering added to the modes' widths. The values by axis within one grain include tunnelling.", "Tunnelling isn't calculated again for the mean values without four-phonon scattering and with one isotope of each element, but is held at 0.51 W/(m K).", "By the fitted force constants, the lowest optical mode at Γ is 88 cm⁻¹, with 88% of its kinetic energy on F and 12% on Mn; and the lowest mode of the waves that double the cell, at q = (1/2, 1/2, 0), is 61 cm⁻¹, with 76% of its kinetic energy on Mn and 24% on F. A mode can be low because its atoms are heavy, so these shares needn't show which atom is held most loosely.", "A separate calculation of its harmonic spectrum, by frozen waves, found no imaginary mode at its own wavevectors."]}, "run_times": {"this_property": ["Drawing of randomly displaced supercells: 2 s on 4 vCPUs (Intel Xeon).", "r²SCAN+U single point, 104 runs (spin-polarised): from 9 s (48 atoms, 6 k-points) to 25 s (60 atoms, 12 k-points) on 16 vCPUs (AMD EPYC), summing to 25 min.", "r²SCAN+U single point, 18 runs (spin-polarised): from 23 s to 28 s (both of those: 48 atoms, 4 k-points) on 4 vCPUs (AMD EPYC), summing to 7.4 min.", "PBEsol+U single point, 2 runs (12 atoms, spin-polarised): 8 s (72 k-points) and 29 s (240 k-points) on 4 vCPUs (AMD EPYC).", "PBEsol+U relaxation (12 atoms, 72 k-points, spin-polarised, 6 steps): 10 s on 16 vCPUs (AMD EPYC).", "PBEsol+U single point with band energies, 3 runs (12 atoms, 240 k-points, spin-polarised): from 9 s (bands at 27 k-points) to 17 s (bands at 128 k-points) on 16 vCPUs (AMD EPYC), summing to 38 s.", "PBEsol+U DFPT permittivity and Born charges with their ground state (12 atoms, 72 k-points, further k-points of its own for the field's response, spin-polarised): 22 s on 16 vCPUs (AMD EPYC).", "phono3py and FourPhonon, phonon Boltzmann transport with three-phonon scattering and randomly sampled four-phonon processes, after a fit of force constants to given forces (12 atoms, 729 three-phonon q-points): 3.6 min on 16 vCPUs (AMD EPYC).", "Together these used 8.4 vCPU-hours."]}}